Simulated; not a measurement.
{"material": "amorphous Zr₀.₇La₀.₃O₁.₈₅ on GaN", "family": "amorphous insulators on GaN and silicon carbide", "design": {"channel": "GaN", "host": "Zr", "guest": "La", "share": 0.3, "nitrogen": 0}, "what": "one periodic stack of amorphous Zr₀.₇La₀.₃O₁.₈₅ and GaN(0001), with two interfaces", "formula": "Ga120La10Zr24H18N120O72", "method": "Quenched from the melt with the learned potential PET-MAD, and partly relaxed in r²SCAN with the channel's inner planes held. The barriers use this stack's line-up, HSE06 edges for the channel, and dielectric-dependent PBE0 edges for the vibrating glass. The channel is two mirrored halves, whose backs are capped with hydrogen and face each other across a gap.", "check_against_measurements": {"summary": "Barriers for holes were compared with 18 photoemission values from three groups, mostly of simple oxides on GaN. A change of insulator within one group's values was 0.63 eV off, against 1.03 eV for predicting no change, but among the metal oxides alone it was hardly better than predicting no change. Barriers for electrons failed the same check (1.6 eV off, no better than no change), and oxynitrides, the interface's own dipole and the other properties are unchecked.", "properties": {"barrier for holes": {"bar": "missed, with an error in a change of 0.63 eV, where 0.5 was allowed and predicting no change gives 1.03", "least_change_taken_as_resolved": "0.65 eV"}}, "failed": {"barrier for electrons": "an error in a change of 1.63 eV, against a bar of 0.50 and 1.60 for predicting no change"}}, "known_limit": "Against 12 measured cases on GaN and SiC, ten of this method's conduction edges were within about 0.8 eV, as often high as low. MgO's was about 3 eV too low, and that of an oxide of Al and Ti 1.5 eV too high. So a change in the barrier for electrons between insulators was no better than predicting none.", "caveats": ["By our own rule, a cell is partly crystallised if its cations' strongest Bragg peak is over half a perfect crystal's. Glassy ones have 0.15 to 0.4 of it, and some lie between.", "The hybrid's gaps of these glasses can miss those of real films by about 2 eV either way. Silica's is 9.9 eV against a measured 8.9 (Afanas'ev and Stesmans, 2000), and MgO's barriers on GaN are 2.3 eV for holes and 0.1 for electrons, against a measured 1.2 and 2.8 (Supardan and colleagues, 2019)."], "against_photoemission": "This very pair wasn't compared. In the check's ZrO₂ on GaN, the insulator's conduction edge over the channel's valence edge is 0.32 eV below one group's measured value, and the barrier for holes is 0.75 eV above one group's measured value. This design may miss by another amount.", "quench_ps": 13.8, "partly_crystallised": false, "strongest_bragg_peak_of_the_cations": 0.231, "barriers_ev": {"electrons": 1.423, "holes": 1.152}, "r2scan_gap_at_one_k_point_ev": 2.297, "largest_force_left_ev_angstrom": 0.33, "structure_from_learned_potential": {"lattice_angstrom": [[9.567, 5.524, 0.0], [-9.567, 5.524, 0.0], [0.0, 0.0, 45.242]], "sites_fractional": [["Ga", 0.0046, 0.5053, 0.6211], ["Ga", 0.1702, 0.8369, 0.622], ["Ga", 0.0038, 0.9992, 0.6215], ["Ga", 0.1663, 0.3334, 0.6124], ["Ga", 0.3343, 0.6692, 0.621], ["Ga", 0.3377, 0.169, 0.6186], ["Ga", 0.5035, 0.5066, 0.6196], ["Ga", 0.6749, 0.835, 0.6187], ["Ga", 0.4975, 0.9939, 0.619], ["Ga", 0.6679, 0.3356, 0.6212], ["Ga", 0.8349, 0.6666, 0.6217], ["Ga", 0.8314, 0.167, 0.6219], ["N", 0.1714, 0.672, 0.6063], ["N", 0.3345, 0.0005, 0.6054], ["N", 0.1668, 0.1662, 0.6056], ["N", 0.3329, 0.5023, 0.6058], ["N", 0.504, 0.8305, 0.6057], ["N", 0.5035, 0.339, 0.6062], ["N", 0.6712, 0.6671, 0.605], ["N", 0.8404, 0.0055, 0.6067], ["N", 0.6643, 0.1666, 0.6064], ["N", 0.8344, 0.5, 0.6068], ["N", 0.0024, 0.833, 0.6068], ["N", 0.9987, 0.3337, 0.6065], ["Ga", 0.1674, 0.668, 0.5633], ["Ga", 0.333, 0.999, 0.5626], ["Ga", 0.1661, 0.1644, 0.5619], ["Ga", 0.3351, 0.5024, 0.562], ["Ga", 0.5006, 0.8329, 0.5627], ["Ga", 0.5013, 0.3344, 0.5629], ["Ga", 0.6681, 0.6668, 0.5625], ["Ga", 0.8348, 0.0012, 0.5632], ["Ga", 0.6661, 0.1669, 0.5632], ["Ga", 0.8331, 0.5002, 0.5635], ["Ga", 0.0003, 0.8326, 0.5635], ["Ga", 0.9975, 0.3333, 0.5624], ["N", 0.0, 0.5, 0.5486], ["N", 0.1667, 0.8333, 0.5486], ["N", 0.0, 0.0, 0.5486], ["N", 0.1667, 0.3333, 0.5486], ["N", 0.3333, 0.6667, 0.5486], ["N", 0.3333, 0.1667, 0.5486], ["N", 0.5, 0.5, 0.5486], ["N", 0.6667, 0.8333, 0.5486], ["N", 0.5, 0.0, 0.5486], ["N", 0.6667, 0.3333, 0.5486], ["N", 0.8333, 0.6667, 0.5486], ["N", 0.8333, 0.1667, 0.5486], ["Ga", 0.0, 0.5, 0.5054], ["Ga", 0.1667, 0.8333, 0.5054], ["Ga", 0.0, 0.0, 0.5054], ["Ga", 0.1667, 0.3333, 0.5054], ["Ga", 0.3333, 0.6667, 0.5054], ["Ga", 0.3333, 0.1667, 0.5054], ["Ga", 0.5, 0.5, 0.5054], ["Ga", 0.6667, 0.8333, 0.5054], ["Ga", 0.5, 0.0, 0.5054], ["Ga", 0.6667, 0.3333, 0.5054], ["Ga", 0.8333, 0.6667, 0.5054], ["Ga", 0.8333, 0.1667, 0.5054], ["N", 0.1667, 0.6667, 0.4912], ["N", 0.3333, 1.0, 0.4912], ["N", 0.1667, 0.1667, 0.4912], ["N", 0.3333, 0.5, 0.4912], ["N", 0.5, 0.8333, 0.4912], ["N", 0.5, 0.3333, 0.4912], ["N", 0.6667, 0.6667, 0.4912], ["N", 0.8333, 1.0, 0.4912], ["N", 0.6667, 0.1667, 0.4912], ["N", 0.8333, 0.5, 0.4912], ["N", 0.0, 0.8333, 0.4912], ["N", 1.0, 0.3333, 0.4912], ["Ga", 0.1667, 0.6667, 0.448], ["Ga", 0.3333, 1.0, 0.448], ["Ga", 0.1667, 0.1667, 0.448], ["Ga", 0.3333, 0.5, 0.448], ["Ga", 0.5, 0.8333, 0.448], ["Ga", 0.5, 0.3333, 0.448], ["Ga", 0.6667, 0.6667, 0.448], ["Ga", 0.8333, 1.0, 0.448], ["Ga", 0.6667, 0.1667, 0.448], ["Ga", 0.8333, 0.5, 0.448], ["Ga", 0.0, 0.8333, 0.448], ["Ga", 1.0, 0.3333, 0.448], ["N", 0.0, 0.5, 0.4338], ["N", 0.1667, 0.8333, 0.4338], ["N", 0.0, 0.0, 0.4338], ["N", 0.1667, 0.3333, 0.4338], ["N", 0.3333, 0.6667, 0.4338], ["N", 0.3333, 0.1667, 0.4338], ["N", 0.5, 0.5, 0.4338], ["N", 0.6667, 0.8333, 0.4338], ["N", 0.5, 0.0, 0.4338], ["N", 0.6667, 0.3333, 0.4338], ["N", 0.8333, 0.6667, 0.4338], ["N", 0.8333, 0.1667, 0.4338], ["Ga", 0.0, 0.5, 0.3905], ["Ga", 0.1667, 0.8333, 0.3905], ["Ga", 0.0, 0.0, 0.3905], ["Ga", 0.1667, 0.3333, 0.3905], ["Ga", 0.3333, 0.6667, 0.3905], ["Ga", 0.3333, 0.1667, 0.3905], ["Ga", 0.5, 0.5, 0.3905], ["Ga", 0.6667, 0.8333, 0.3905], ["Ga", 0.5, 0.0, 0.3905], ["Ga", 0.6667, 0.3333, 0.3905], ["Ga", 0.8333, 0.6667, 0.3905], ["Ga", 0.8333, 0.1667, 0.3905], ["N", 0.1667, 0.6667, 0.3764], ["N", 0.3333, 1.0, 0.3764], ["N", 0.1667, 0.1667, 0.3764], ["N", 0.3333, 0.5, 0.3764], ["N", 0.5, 0.8333, 0.3764], ["N", 0.5, 0.3333, 0.3764], ["N", 0.6667, 0.6667, 0.3764], ["N", 0.8333, 1.0, 0.3764], ["N", 0.6667, 0.1667, 0.3764], ["N", 0.8333, 0.5, 0.3764], ["N", 0.0, 0.8333, 0.3764], ["N", 1.0, 0.3333, 0.3764], ["H", 0.3333, 1.0, 0.3539], ["H", 0.1667, 0.1667, 0.3539], ["H", 0.3333, 0.5, 0.3539], ["H", 0.5, 0.8333, 0.3539], ["H", 0.6667, 0.6667, 0.3539], ["H", 0.6667, 0.1667, 0.3539], ["H", 0.8333, 0.5, 0.3539], ["H", 0.0, 0.8333, 0.3539], ["H", 1.0, 0.3333, 0.3539], ["Ga", 0.9974, 0.5018, 0.0031], ["Ga", 0.1634, 0.8318, 0.9996], ["Ga", 0.9995, 0.9982, 0.998], ["Ga", 0.1687, 0.3333, 0.0001], ["Ga", 0.3289, 0.6655, 0.0016], ["Ga", 0.3335, 0.1681, 0.0006], ["Ga", 0.5009, 0.5023, 0.0035], ["Ga", 0.6634, 0.832, 0.9995], ["Ga", 0.4967, 0.9991, 0.9981], ["Ga", 0.6671, 0.3322, 0.999], ["Ga", 0.8349, 0.6654, 0.998], ["Ga", 0.8312, 0.1669, 0.0006], ["N", 0.1652, 0.6682, 0.015], ["N", 0.3306, 0.9994, 0.0132], ["N", 0.1643, 0.1642, 0.0134], ["N", 0.3321, 0.4996, 0.0152], ["N", 0.4989, 0.8332, 0.0137], ["N", 0.5005, 0.3336, 0.0144], ["N", 0.6705, 0.6699, 0.0138], ["N", 0.832, 0.9985, 0.0127], ["N", 0.6638, 0.1657, 0.0138], ["N", 0.8288, 0.4994, 0.0144], ["N", 0.9978, 0.8325, 0.0137], ["N", 0.0003, 0.3337, 0.0144], ["Ga", 0.1668, 0.6676, 0.058], ["Ga", 0.3332, 0.9996, 0.0569], ["Ga", 0.166, 0.1658, 0.057], ["Ga", 0.3326, 0.4997, 0.058], ["Ga", 0.5005, 0.834, 0.0571], ["Ga", 0.5004, 0.3328, 0.0576], ["Ga", 0.6685, 0.6681, 0.0573], ["Ga", 0.8336, 0.9996, 0.0567], ["Ga", 0.666, 0.1665, 0.057], ["Ga", 0.8318, 0.5001, 0.0575], ["Ga", 0.9997, 0.8332, 0.0568], ["Ga", 0.0002, 0.333, 0.0576], ["N", 0.0, 0.5, 0.0716], ["N", 0.1667, 0.8333, 0.0716], ["N", 0.0, 0.0, 0.0716], ["N", 0.1667, 0.3333, 0.0716], ["N", 0.3333, 0.6667, 0.0716], ["N", 0.3333, 0.1667, 0.0716], ["N", 0.5, 0.5, 0.0716], ["N", 0.6667, 0.8333, 0.0716], ["N", 0.5, 0.0, 0.0716], ["N", 0.6667, 0.3333, 0.0716], ["N", 0.8333, 0.6667, 0.0716], ["N", 0.8333, 0.1667, 0.0716], ["Ga", 0.0, 0.5, 0.1148], ["Ga", 0.1667, 0.8333, 0.1148], ["Ga", 0.0, 0.0, 0.1148], ["Ga", 0.1667, 0.3333, 0.1148], ["Ga", 0.3333, 0.6667, 0.1148], ["Ga", 0.3333, 0.1667, 0.1148], ["Ga", 0.5, 0.5, 0.1148], ["Ga", 0.6667, 0.8333, 0.1148], ["Ga", 0.5, 0.0, 0.1148], ["Ga", 0.6667, 0.3333, 0.1148], ["Ga", 0.8333, 0.6667, 0.1148], ["Ga", 0.8333, 0.1667, 0.1148], ["N", 0.1667, 0.6667, 0.129], ["N", 0.3333, 1.0, 0.129], ["N", 0.1667, 0.1667, 0.129], ["N", 0.3333, 0.5, 0.129], ["N", 0.5, 0.8333, 0.129], ["N", 0.5, 0.3333, 0.129], ["N", 0.6667, 0.6667, 0.129], ["N", 0.8333, 1.0, 0.129], ["N", 0.6667, 0.1667, 0.129], ["N", 0.8333, 0.5, 0.129], ["N", 0.0, 0.8333, 0.129], ["N", 1.0, 0.3333, 0.129], ["Ga", 0.1667, 0.6667, 0.1722], ["Ga", 0.3333, 1.0, 0.1722], ["Ga", 0.1667, 0.1667, 0.1722], ["Ga", 0.3333, 0.5, 0.1722], ["Ga", 0.5, 0.8333, 0.1722], ["Ga", 0.5, 0.3333, 0.1722], ["Ga", 0.6667, 0.6667, 0.1722], ["Ga", 0.8333, 1.0, 0.1722], ["Ga", 0.6667, 0.1667, 0.1722], ["Ga", 0.8333, 0.5, 0.1722], ["Ga", 0.0, 0.8333, 0.1722], ["Ga", 1.0, 0.3333, 0.1722], ["N", 0.0, 0.5, 0.1864], ["N", 0.1667, 0.8333, 0.1864], ["N", 0.0, 0.0, 0.1864], ["N", 0.1667, 0.3333, 0.1864], ["N", 0.3333, 0.6667, 0.1864], ["N", 0.3333, 0.1667, 0.1864], ["N", 0.5, 0.5, 0.1864], ["N", 0.6667, 0.8333, 0.1864], ["N", 0.5, 0.0, 0.1864], ["N", 0.6667, 0.3333, 0.1864], ["N", 0.8333, 0.6667, 0.1864], ["N", 0.8333, 0.1667, 0.1864], ["Ga", 0.0, 0.5, 0.2296], ["Ga", 0.1667, 0.8333, 0.2296], ["Ga", 0.0, 0.0, 0.2296], ["Ga", 0.1667, 0.3333, 0.2296], ["Ga", 0.3333, 0.6667, 0.2296], ["Ga", 0.3333, 0.1667, 0.2296], ["Ga", 0.5, 0.5, 0.2296], ["Ga", 0.6667, 0.8333, 0.2296], ["Ga", 0.5, 0.0, 0.2296], ["Ga", 0.6667, 0.3333, 0.2296], ["Ga", 0.8333, 0.6667, 0.2296], ["Ga", 0.8333, 0.1667, 0.2296], ["N", 0.1667, 0.6667, 0.2438], ["N", 0.3333, 1.0, 0.2438], ["N", 0.1667, 0.1667, 0.2438], ["N", 0.3333, 0.5, 0.2438], ["N", 0.5, 0.8333, 0.2438], ["N", 0.5, 0.3333, 0.2438], ["N", 0.6667, 0.6667, 0.2438], ["N", 0.8333, 1.0, 0.2438], ["N", 0.6667, 0.1667, 0.2438], ["N", 0.8333, 0.5, 0.2438], ["N", 0.0, 0.8333, 0.2438], ["N", 1.0, 0.3333, 0.2438], ["H", 0.3333, 1.0, 0.2663], ["H", 0.1667, 0.1667, 0.2663], ["H", 0.3333, 0.5, 0.2663], ["H", 0.5, 0.8333, 0.2663], ["H", 0.6667, 0.6667, 0.2663], ["H", 0.6667, 0.1667, 0.2663], ["H", 0.8333, 0.5, 0.2663], ["H", 0.0, 0.8333, 0.2663], ["H", 1.0, 0.3333, 0.2663], ["O", 0.5052, 0.5128, 0.9619], ["O", 0.6515, 0.8137, 0.9557], ["Zr", 0.3432, 0.8125, 0.8731], ["O", 0.0728, 0.9728, 0.7836], ["O", 0.6014, 0.8005, 0.7734], ["O", 0.609, 0.3593, 0.7438], ["Zr", 0.2111, 0.0422, 0.6905], ["O", 0.126, 0.6221, 0.8496], ["Zr", 0.0121, 0.3511, 0.9418], ["O", 0.5033, 0.5727, 0.7171], ["O", 0.8035, 0.1711, 0.6615], ["O", 0.1313, 0.1361, 0.8962], ["O", 0.2096, 0.2583, 0.7983], ["Zr", 0.6277, 0.1395, 0.6804], ["O", 0.7024, 0.6988, 0.8432], ["O", 0.4448, 0.1318, 0.7051], ["O", 0.9121, 0.4013, 0.742], ["O", 0.1626, 0.3358, 0.9593], ["O", 0.4763, 0.7599, 0.8999], ["O", 0.9124, 0.2537, 0.9026], ["O", 0.8804, 0.5341, 0.8942], ["O", 0.8661, 0.6928, 0.7839], ["O", 0.8382, 0.1833, 0.9598], ["Zr", 0.0097, 0.6573, 0.8158], ["La", 0.6469, 0.4772, 0.7898], ["O", 0.8365, 0.6694, 0.6626], ["O", 0.3313, 0.1783, 0.6582], ["O", 0.4274, 0.4604, 0.8481], ["O", 0.3107, 0.1666, 0.8483], ["O", 0.2032, 0.7974, 0.9022], ["Zr", 0.9801, 0.4422, 0.8727], ["O", 0.993, 0.9779, 0.9567], ["O", 0.0243, 0.4569, 0.8011], ["La", 0.5311, 0.1786, 0.8549], ["O", 0.6658, 0.1202, 0.7225], ["O", 0.496, 0.9961, 0.9581], ["O", 0.4069, 0.4845, 0.9059], ["O", 0.2489, 0.229, 0.7081], ["O", 0.1954, 0.8618, 0.6629], ["La", 0.8378, 0.2041, 0.8069], ["Zr", 0.4307, 0.6185, 0.7544], ["O", 0.6696, 0.9764, 0.8216], ["O", 0.022, 0.9862, 0.6624], ["O", 0.1335, 0.348, 0.8637], ["Zr", 0.0384, 0.8259, 0.7501], ["Zr", 0.2704, 0.1256, 0.8039], ["Zr", 0.8452, 0.675, 0.8705], ["Zr", 0.301, 0.3083, 0.8777], ["O", 0.496, 0.5343, 0.6594], ["Zr", 0.5058, 0.3538, 0.9393], ["O", 0.8115, 0.2735, 0.8521], ["O", 0.6994, 0.8255, 0.6589], ["O", 0.0937, 0.5184, 0.9113], ["La", 0.2559, 0.4827, 0.8177], ["O", 0.1301, 0.6221, 0.7156], ["O", 0.4468, 0.2599, 0.8992], ["O", 0.942, 0.0908, 0.8347], ["O", 0.4908, 0.9701, 0.66], ["La", 0.6537, 0.0331, 0.9258], ["O", 0.3507, 0.6844, 0.6623], ["O", 0.6587, 0.3287, 0.6635], ["O", 0.9863, 0.5026, 0.9619], ["O", 0.2201, 0.4488, 0.7523], ["O", 0.5053, 0.2272, 0.8032], ["Zr", 0.0912, 0.53, 0.7574], ["O", 0.1459, 0.8173, 0.9586], ["Zr", 0.9626, 0.1292, 0.8778], ["O", 0.0284, 0.9738, 0.7196], ["O", 0.819, 0.9634, 0.9014], ["Zr", 0.5347, 0.6433, 0.8699], ["La", 0.2156, 0.0034, 0.925], ["O", 0.4254, 0.7128, 0.8433], ["Zr", 0.6769, 0.9615, 0.7434], ["O", 0.3223, 0.6523, 0.9608], ["La", 0.8376, 0.8797, 0.8074], ["Zr", 0.5012, 0.1548, 0.7488], ["Zr", 0.0286, 0.6567, 0.9298], ["La", 0.8876, 0.5036, 0.6962], ["O", 0.9725, 0.8034, 0.9062], ["O", 0.6881, 0.6647, 0.9008], ["O", 0.8477, 0.671, 0.9566], ["Zr", 0.8355, 0.8273, 0.9332], ["O", 0.4447, 0.7878, 0.7177], ["O", 0.9925, 0.8014, 0.8409], ["O", 0.8928, 0.7051, 0.7196], ["O", 0.7178, 0.8535, 0.713], ["O", 0.2147, 0.8941, 0.7208], ["La", 0.4801, 0.3675, 0.694], ["Zr", 0.46, 0.6451, 0.9377], ["O", 0.3163, 0.1318, 0.7599], ["O", 0.4689, 0.5164, 0.7846], ["Zr", 0.4802, 0.8657, 0.8054], ["O", 0.5401, 0.0111, 0.7716], ["O", 0.6522, 0.3362, 0.9579], ["Zr", 0.2734, 0.7778, 0.6935], ["O", 0.4814, 0.0066, 0.8881], ["O", 0.8272, 0.5263, 0.8355], ["O", 0.1079, 0.7161, 0.7746], ["O", 0.0239, 0.5238, 0.6602], ["La", 0.118, 0.1907, 0.7486], ["O", 0.3279, 0.6801, 0.7846], ["Zr", 0.5274, 0.7091, 0.6844], ["O", 0.3743, 0.9293, 0.8336], ["O", 0.8563, 0.0644, 0.7658], ["O", 0.3466, 0.192, 0.959], ["Zr", 0.8669, 0.8336, 0.6889]]}, "structure_after_r2scan": {"lattice_angstrom": [[9.567, 5.524, 0.0], [-9.567, 5.524, 0.0], [0.0, 0.0, 45.242]], "sites_fractional": [["Ga", 0.0066, 0.5083, 0.6237], ["Ga", 0.1703, 0.8348, 0.6215], ["Ga", 0.001, 0.9946, 0.623], ["Ga", 0.166, 0.3312, 0.613], ["Ga", 0.333, 0.6658, 0.6193], ["Ga", 0.335, 0.1637, 0.6184], ["Ga", 0.5017, 0.5038, 0.6188], ["Ga", 0.6727, 0.832, 0.6196], ["Ga", 0.4979, 0.9901, 0.6183], ["Ga", 0.6655, 0.3315, 0.6214], ["Ga", 0.8333, 0.6636, 0.6227], ["Ga", 0.8309, 0.167, 0.623], ["N", 0.1689, 0.6688, 0.606], ["N", 0.3348, 0.9971, 0.605], ["N", 0.1635, 0.1623, 0.606], ["N", 0.3317, 0.4987, 0.6048], ["N", 0.5035, 0.8266, 0.605], ["N", 0.5013, 0.3351, 0.6062], ["N", 0.6714, 0.6654, 0.6052], ["N", 0.8388, 0.004, 0.6077], ["N", 0.6645, 0.1647, 0.6063], ["N", 0.835, 0.4976, 0.6079], ["N", 0.0008, 0.8303, 0.6071], ["N", 0.9995, 0.336, 0.608], ["Ga", 0.1664, 0.6672, 0.5632], ["Ga", 0.3331, 0.9985, 0.5625], ["Ga", 0.1655, 0.1639, 0.5622], ["Ga", 0.3346, 0.5016, 0.5617], ["Ga", 0.5008, 0.8325, 0.5624], ["Ga", 0.5011, 0.3339, 0.563], ["Ga", 0.6684, 0.667, 0.5627], ["Ga", 0.8346, 0.001, 0.5639], ["Ga", 0.6662, 0.1667, 0.5633], ["Ga", 0.8335, 0.5002, 0.5641], ["Ga", 0.9998, 0.8323, 0.5638], ["Ga", 0.9974, 0.334, 0.5632], ["N", 0.0, 0.5, 0.5486], ["N", 0.1667, 0.8333, 0.5486], ["N", 0.0, 0.0, 0.5486], ["N", 0.1667, 0.3333, 0.5486], ["N", 0.3333, 0.6667, 0.5486], ["N", 0.3333, 0.1667, 0.5486], ["N", 0.5, 0.5, 0.5486], ["N", 0.6667, 0.8333, 0.5486], ["N", 0.5, 0.0, 0.5486], ["N", 0.6667, 0.3333, 0.5486], ["N", 0.8333, 0.6667, 0.5486], ["N", 0.8333, 0.1667, 0.5486], ["Ga", 0.0, 0.5, 0.5054], ["Ga", 0.1667, 0.8333, 0.5054], ["Ga", 0.0, 0.0, 0.5054], ["Ga", 0.1667, 0.3333, 0.5054], ["Ga", 0.3333, 0.6667, 0.5054], ["Ga", 0.3333, 0.1667, 0.5054], ["Ga", 0.5, 0.5, 0.5054], ["Ga", 0.6667, 0.8333, 0.5054], ["Ga", 0.5, 0.0, 0.5054], ["Ga", 0.6667, 0.3333, 0.5054], ["Ga", 0.8333, 0.6667, 0.5054], ["Ga", 0.8333, 0.1667, 0.5054], ["N", 0.1667, 0.6667, 0.4912], ["N", 0.3333, 1.0, 0.4912], ["N", 0.1667, 0.1667, 0.4912], ["N", 0.3333, 0.5, 0.4912], ["N", 0.5, 0.8333, 0.4912], ["N", 0.5, 0.3333, 0.4912], ["N", 0.6667, 0.6667, 0.4912], ["N", 0.8333, 1.0, 0.4912], ["N", 0.6667, 0.1667, 0.4912], ["N", 0.8333, 0.5, 0.4912], ["N", 0.0, 0.8333, 0.4912], ["N", 1.0, 0.3333, 0.4912], ["Ga", 0.1667, 0.6667, 0.448], ["Ga", 0.3333, 1.0, 0.448], ["Ga", 0.1667, 0.1667, 0.448], ["Ga", 0.3333, 0.5, 0.448], ["Ga", 0.5, 0.8333, 0.448], ["Ga", 0.5, 0.3333, 0.448], ["Ga", 0.6667, 0.6667, 0.448], ["Ga", 0.8333, 1.0, 0.448], ["Ga", 0.6667, 0.1667, 0.448], ["Ga", 0.8333, 0.5, 0.448], ["Ga", 0.0, 0.8333, 0.448], ["Ga", 1.0, 0.3333, 0.448], ["N", 0.0, 0.5, 0.4338], ["N", 0.1667, 0.8333, 0.4338], ["N", 0.0, 0.0, 0.4338], ["N", 0.1667, 0.3333, 0.4338], ["N", 0.3333, 0.6667, 0.4338], ["N", 0.3333, 0.1667, 0.4338], ["N", 0.5, 0.5, 0.4338], ["N", 0.6667, 0.8333, 0.4338], ["N", 0.5, 0.0, 0.4338], ["N", 0.6667, 0.3333, 0.4338], ["N", 0.8333, 0.6667, 0.4338], ["N", 0.8333, 0.1667, 0.4338], ["Ga", 0.0, 0.5, 0.3905], ["Ga", 0.1667, 0.8333, 0.3905], ["Ga", 0.0, 0.0, 0.3905], ["Ga", 0.1667, 0.3333, 0.3905], ["Ga", 0.3333, 0.6667, 0.3905], ["Ga", 0.3333, 0.1667, 0.3905], ["Ga", 0.5, 0.5, 0.3905], ["Ga", 0.6667, 0.8333, 0.3905], ["Ga", 0.5, 0.0, 0.3905], ["Ga", 0.6667, 0.3333, 0.3905], ["Ga", 0.8333, 0.6667, 0.3905], ["Ga", 0.8333, 0.1667, 0.3905], ["N", 0.1667, 0.6667, 0.3764], ["N", 0.3333, 1.0, 0.3764], ["N", 0.1667, 0.1667, 0.3764], ["N", 0.3333, 0.5, 0.3764], ["N", 0.5, 0.8333, 0.3764], ["N", 0.5, 0.3333, 0.3764], ["N", 0.6667, 0.6667, 0.3764], ["N", 0.8333, 1.0, 0.3764], ["N", 0.6667, 0.1667, 0.3764], ["N", 0.8333, 0.5, 0.3764], ["N", 0.0, 0.8333, 0.3764], ["N", 1.0, 0.3333, 0.3764], ["H", 0.3333, 1.0, 0.3539], ["H", 0.1667, 0.1667, 0.3539], ["H", 0.3333, 0.5, 0.3539], ["H", 0.5, 0.8333, 0.3539], ["H", 0.6667, 0.6667, 0.3539], ["H", 0.6667, 0.1667, 0.3539], ["H", 0.8333, 0.5, 0.3539], ["H", 0.0, 0.8333, 0.3539], ["H", 1.0, 0.3333, 0.3539], ["Ga", 0.9986, 0.5007, 0.0024], ["Ga", 0.1645, 0.8319, 0.9996], ["Ga", 0.0015, 0.9996, 0.9993], ["Ga", 0.1678, 0.3338, 0.999], ["Ga", 0.3313, 0.6651, 0.0006], ["Ga", 0.3345, 0.1687, 0.0004], ["Ga", 0.5018, 0.5007, 0.0037], ["Ga", 0.6645, 0.8324, 0.9992], ["Ga", 0.4984, 0.9999, 0.9975], ["Ga", 0.6685, 0.3335, 0.9989], ["Ga", 0.8364, 0.6665, 0.9983], ["Ga", 0.8321, 0.1678, 0.9991], ["N", 0.167, 0.6673, 0.0146], ["N", 0.3325, 0.9999, 0.0131], ["N", 0.1668, 0.1673, 0.0136], ["N", 0.3324, 0.4987, 0.0149], ["N", 0.4998, 0.8338, 0.0134], ["N", 0.5019, 0.3328, 0.0149], ["N", 0.6711, 0.6703, 0.014], ["N", 0.8321, 0.9999, 0.0128], ["N", 0.6653, 0.1661, 0.0134], ["N", 0.8312, 0.5002, 0.0144], ["N", 0.9997, 0.833, 0.0144], ["N", 0.9999, 0.3327, 0.0142], ["Ga", 0.167, 0.6673, 0.0575], ["Ga", 0.3335, 0.9998, 0.0566], ["Ga", 0.1666, 0.1668, 0.0569], ["Ga", 0.3323, 0.4995, 0.0577], ["Ga", 0.5004, 0.8341, 0.0568], ["Ga", 0.5006, 0.3326, 0.0577], ["Ga", 0.6687, 0.6683, 0.0572], ["Ga", 0.8331, 0.0001, 0.0566], ["Ga", 0.6663, 0.1665, 0.0566], ["Ga", 0.8323, 0.5002, 0.0573], ["Ga", 0.9999, 0.833, 0.057], ["Ga", 1.0, 0.3327, 0.0572], ["N", 0.0, 0.5, 0.0716], ["N", 0.1667, 0.8333, 0.0716], ["N", 0.0, 0.0, 0.0716], ["N", 0.1667, 0.3333, 0.0716], ["N", 0.3333, 0.6667, 0.0716], ["N", 0.3333, 0.1667, 0.0716], ["N", 0.5, 0.5, 0.0716], ["N", 0.6667, 0.8333, 0.0716], ["N", 0.5, 0.0, 0.0716], ["N", 0.6667, 0.3333, 0.0716], ["N", 0.8333, 0.6667, 0.0716], ["N", 0.8333, 0.1667, 0.0716], ["Ga", 0.0, 0.5, 0.1148], ["Ga", 0.1667, 0.8333, 0.1148], ["Ga", 0.0, 0.0, 0.1148], ["Ga", 0.1667, 0.3333, 0.1148], ["Ga", 0.3333, 0.6667, 0.1148], ["Ga", 0.3333, 0.1667, 0.1148], ["Ga", 0.5, 0.5, 0.1148], ["Ga", 0.6667, 0.8333, 0.1148], ["Ga", 0.5, 0.0, 0.1148], ["Ga", 0.6667, 0.3333, 0.1148], ["Ga", 0.8333, 0.6667, 0.1148], ["Ga", 0.8333, 0.1667, 0.1148], ["N", 0.1667, 0.6667, 0.129], ["N", 0.3333, 1.0, 0.129], ["N", 0.1667, 0.1667, 0.129], ["N", 0.3333, 0.5, 0.129], ["N", 0.5, 0.8333, 0.129], ["N", 0.5, 0.3333, 0.129], ["N", 0.6667, 0.6667, 0.129], ["N", 0.8333, 1.0, 0.129], ["N", 0.6667, 0.1667, 0.129], ["N", 0.8333, 0.5, 0.129], ["N", 0.0, 0.8333, 0.129], ["N", 1.0, 0.3333, 0.129], ["Ga", 0.1667, 0.6667, 0.1722], ["Ga", 0.3333, 1.0, 0.1722], ["Ga", 0.1667, 0.1667, 0.1722], ["Ga", 0.3333, 0.5, 0.1722], ["Ga", 0.5, 0.8333, 0.1722], ["Ga", 0.5, 0.3333, 0.1722], ["Ga", 0.6667, 0.6667, 0.1722], ["Ga", 0.8333, 1.0, 0.1722], ["Ga", 0.6667, 0.1667, 0.1722], ["Ga", 0.8333, 0.5, 0.1722], ["Ga", 0.0, 0.8333, 0.1722], ["Ga", 1.0, 0.3333, 0.1722], ["N", 0.0, 0.5, 0.1864], ["N", 0.1667, 0.8333, 0.1864], ["N", 0.0, 0.0, 0.1864], ["N", 0.1667, 0.3333, 0.1864], ["N", 0.3333, 0.6667, 0.1864], ["N", 0.3333, 0.1667, 0.1864], ["N", 0.5, 0.5, 0.1864], ["N", 0.6667, 0.8333, 0.1864], ["N", 0.5, 0.0, 0.1864], ["N", 0.6667, 0.3333, 0.1864], ["N", 0.8333, 0.6667, 0.1864], ["N", 0.8333, 0.1667, 0.1864], ["Ga", 0.0, 0.5, 0.2296], ["Ga", 0.1667, 0.8333, 0.2296], ["Ga", 0.0, 0.0, 0.2296], ["Ga", 0.1667, 0.3333, 0.2296], ["Ga", 0.3333, 0.6667, 0.2296], ["Ga", 0.3333, 0.1667, 0.2296], ["Ga", 0.5, 0.5, 0.2296], ["Ga", 0.6667, 0.8333, 0.2296], ["Ga", 0.5, 0.0, 0.2296], ["Ga", 0.6667, 0.3333, 0.2296], ["Ga", 0.8333, 0.6667, 0.2296], ["Ga", 0.8333, 0.1667, 0.2296], ["N", 0.1667, 0.6667, 0.2438], ["N", 0.3333, 1.0, 0.2438], ["N", 0.1667, 0.1667, 0.2438], ["N", 0.3333, 0.5, 0.2438], ["N", 0.5, 0.8333, 0.2438], ["N", 0.5, 0.3333, 0.2438], ["N", 0.6667, 0.6667, 0.2438], ["N", 0.8333, 1.0, 0.2438], ["N", 0.6667, 0.1667, 0.2438], ["N", 0.8333, 0.5, 0.2438], ["N", 0.0, 0.8333, 0.2438], ["N", 1.0, 0.3333, 0.2438], ["H", 0.3333, 1.0, 0.2663], ["H", 0.1667, 0.1667, 0.2663], ["H", 0.3333, 0.5, 0.2663], ["H", 0.5, 0.8333, 0.2663], ["H", 0.6667, 0.6667, 0.2663], ["H", 0.6667, 0.1667, 0.2663], ["H", 0.8333, 0.5, 0.2663], ["H", 0.0, 0.8333, 0.2663], ["H", 1.0, 0.3333, 0.2663], ["O", 0.5102, 0.5057, 0.9627], ["O", 0.6553, 0.8143, 0.9559], ["Zr", 0.3307, 0.782, 0.8738], ["O", 0.0959, 0.9324, 0.7896], ["O", 0.5794, 0.7885, 0.7751], ["O", 0.6119, 0.349, 0.7325], ["Zr", 0.2053, 0.0168, 0.6913], ["O", 0.1444, 0.6298, 0.8503], ["Zr", 0.0068, 0.3498, 0.9383], ["O", 0.4951, 0.5581, 0.7154], ["O", 0.8072, 0.1819, 0.6625], ["O", 0.149, 0.1253, 0.8951], ["O", 0.2009, 0.2285, 0.7945], ["Zr", 0.6194, 0.1276, 0.6802], ["O", 0.7165, 0.7182, 0.8441], ["O", 0.4286, 0.1043, 0.703], ["O", 0.8652, 0.3982, 0.7617], ["O", 0.1546, 0.3382, 0.9584], ["O", 0.4624, 0.7355, 0.8993], ["O", 0.914, 0.2567, 0.8969], ["O", 0.8674, 0.542, 0.896], ["O", 0.8553, 0.7057, 0.7816], ["O", 0.8355, 0.1834, 0.958], ["Zr", 0.0802, 0.7475, 0.8217], ["La", 0.6712, 0.4777, 0.7771], ["O", 0.8271, 0.6571, 0.6638], ["O", 0.3179, 0.1541, 0.6576], ["O", 0.4514, 0.4591, 0.8484], ["O", 0.336, 0.172, 0.8432], ["O", 0.1993, 0.787, 0.9026], ["Zr", 0.9591, 0.4633, 0.8693], ["O", 0.9955, 0.9844, 0.959], ["O", 0.0463, 0.399, 0.8028], ["La", 0.5405, 0.156, 0.8505], ["O", 0.665, 0.1121, 0.7225], ["O", 0.5006, 0.9989, 0.9572], ["O", 0.425, 0.4678, 0.9069], ["O", 0.2305, 0.2059, 0.7057], ["O", 0.1923, 0.8487, 0.6621], ["La", 0.8231, 0.2146, 0.8038], ["Zr", 0.4089, 0.5969, 0.752], ["O", 0.6095, 0.0137, 0.8222], ["O", 0.0082, 0.9682, 0.6638], ["O", 0.1618, 0.3273, 0.8624], ["Zr", 0.0258, 0.7993, 0.7501], ["Zr", 0.2845, 0.1134, 0.7999], ["Zr", 0.8581, 0.7005, 0.8722], ["Zr", 0.3212, 0.2943, 0.8769], ["O", 0.4848, 0.5237, 0.6583], ["Zr", 0.5098, 0.3485, 0.9381], ["O", 0.788, 0.304, 0.848], ["O", 0.6901, 0.8151, 0.6597], ["O", 0.0781, 0.517, 0.9087], ["La", 0.2706, 0.4527, 0.8171], ["O", 0.073, 0.5749, 0.7207], ["O", 0.4532, 0.2341, 0.9], ["O", 0.9095, 0.0872, 0.8361], ["O", 0.5047, 0.9602, 0.6582], ["La", 0.6538, 0.0283, 0.9239], ["O", 0.3328, 0.6639, 0.6601], ["O", 0.6482, 0.3182, 0.6632], ["O", 0.9891, 0.4997, 0.9614], ["O", 0.2021, 0.4323, 0.7481], ["O", 0.5167, 0.2187, 0.7923], ["Zr", 0.0744, 0.5098, 0.7646], ["O", 0.1514, 0.8165, 0.959], ["Zr", 0.9823, 0.1357, 0.877], ["O", 0.0144, 0.9491, 0.7219], ["O", 0.8345, 0.976, 0.9035], ["Zr", 0.5426, 0.641, 0.869], ["La", 0.2413, 0.0016, 0.9234], ["O", 0.4364, 0.7129, 0.8411], ["Zr", 0.6651, 0.948, 0.745], ["O", 0.3361, 0.6492, 0.9604], ["La", 0.8511, 0.8866, 0.8082], ["Zr", 0.496, 0.1406, 0.7467], ["Zr", 0.0235, 0.6566, 0.9307], ["La", 0.8517, 0.4815, 0.6996], ["O", 0.9822, 0.8129, 0.9081], ["O", 0.6938, 0.6788, 0.9016], ["O", 0.8532, 0.6755, 0.9574], ["Zr", 0.8465, 0.8405, 0.9345], ["O", 0.3924, 0.7322, 0.7155], ["O", 0.0055, 0.853, 0.8453], ["O", 0.8636, 0.6781, 0.7212], ["O", 0.6958, 0.8391, 0.7136], ["O", 0.1854, 0.8482, 0.7184], ["La", 0.4592, 0.3477, 0.6916], ["Zr", 0.4713, 0.6357, 0.9374], ["O", 0.3032, 0.1095, 0.7542], ["O", 0.4674, 0.4943, 0.7785], ["Zr", 0.4528, 0.8448, 0.8034], ["O", 0.5001, 0.9713, 0.7655], ["O", 0.6586, 0.34, 0.9582], ["Zr", 0.2105, 0.7075, 0.6905], ["O", 0.4698, 0.9817, 0.8848], ["O", 0.8999, 0.5859, 0.8401], ["O", 0.0892, 0.6921, 0.7788], ["O", 0.034, 0.5483, 0.6636], ["La", 0.1108, 0.1842, 0.7466], ["O", 0.3014, 0.6472, 0.7839], ["Zr", 0.508, 0.6934, 0.6838], ["O", 0.307, 0.8828, 0.8268], ["O", 0.8445, 0.052, 0.7668], ["O", 0.3507, 0.1915, 0.9592], ["Zr", 0.8509, 0.8191, 0.6901]]}, "definitions": "The barrier for holes is the channel's valence edge less the insulator's, and that for electrons is the insulator's conduction edge less the channel's. By our own rule, the glass's valence edge passes over one filled level for every 20 anions, which in oxides usually puts it 0.2 to 0.7 eV under the highest, and with nitrogen can put it further. Its conduction edge passes over up to as many empty levels that are spread over fewer than ten atoms.", "run_times": ["r²SCAN and HSE06 on the channel's crystal (4 atoms): 11 s on 16 vCPUs (Intel Xeon).", "melt, quench and vibrations of the glass with PET-MAD, 6 runs (97 atoms): 1,274 to 2,112 s each on 4 vCPUs (AMD EPYC, Intel Xeon).", "r²SCAN relaxation of the glass in the DFT code, 6 runs (97 atoms): 145 to 419 s each on 16 vCPUs (AMD EPYC).", "levels of the glass in the DFT code, once with HSE06 and twice with dielectric-dependent PBE0, 6 runs (97 atoms): 240 to 477 s each on 16 vCPUs (AMD EPYC, Intel Xeon).", "melt and quench of the insulator on the channel with PET-MAD, 10 runs (274 atoms): 848 to 3,714 s each on 16 vCPUs (AMD EPYC).", "r²SCAN relaxation of the stack in the DFT code, 10 runs (364 atoms): 398 to 712 s each on 16 vCPUs (Intel Xeon)."]}